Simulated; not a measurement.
{"material": "amorphous SiO₂/largely crystalline HfO₂ with an oxide layer of 50% Gd and 50% Ho", "family": "dipole layers between amorphous silica and largely crystalline hafnia", "design": {"dopant": "Ho", "codopant": "Gd", "share": 50}, "added_cations_1e14_per_cm2": {"Gd": 3.63, "Ho": 3.63}, "method": "Learned potentials made this structure. NEP89 quenched the two films, and PET-MAD relaxed them, and then, with every mass set to 25 u, melted the middle of the stack at 5000 K, held it at 3200 K for 4.5 ps, cooled it to 1400 K in 9 ps and then to 100 K, and relaxed it. r²SCAN in VASP at 420 eV (PAW, Γ point, dipole correction) then relaxed it for up to 12 steps, towards 0.12 eV/Å. Atoms tagged 0 stayed where the potentials put them, and those tagged 2 moved as one body. A threshold shift is the vacuum step of a blank, which is the same stack with a layer of HfO₂, less this stack's. The learned potential is poor for open 4f shells, so it melted Y in place of Gd, and only the DFT relaxation tells the two apart. There Gd is trivalent, with its 4f electrons held in the core, so their levels are left out of the gap. The learned potential is poor for open 4f shells, so it melted Y in place of Ho, and only the DFT relaxation tells the two apart. There Ho is trivalent, with its 4f electrons held in the core, so their levels are left out of the gap. Our DFT code has no PAW file of Eu, Gd or Yb with 4f in the core, so VASP calculated these cells. The undoped ones are our DFT code's.", "check_against_measurements": "This method missed its check: for six elements, differences between mean shifts were 0.32 V off, where 0.25 was allowed and predicting no change gives 0.44. That supports a large change's direction, and not its size. The other quantities are unchecked. Measured with Gd alone, in other stacks: about −0.35 V from a cap of unknown dose, though +0.11 V without the gate's silicon overlayer (Caraveo-Frescas et al., Applied Physics Letters, 2012). No measured shift was compared for Ho.", "limits": "There is no silicon channel, gate metal or fixed charge, and the layer was put at the interface by hand. The potentials have no explicit long-range electrostatics. PET-MAD's energies favour large dipoles more than r²SCAN's do, so it probably exaggerates differences between layers. The slab's free faces can set its gap. The melt's height is fixed by an assumed volume for each oxide, which the added thickness mostly repeats.", "note": "This is one small glass. Its step scatters from glass to glass by 0.6 to 1.2 V, depending on the layer, so only the mean of many is a prediction. A state's shares are of its weight inside VASP's PAW spheres, and another division would give other shares.", "caution": "Some of these results are doubtful; see the notes after them.", "zero_of_the_shifts": "The blank only adds HfO₂ to HfO₂, which should shift nothing, yet its vacuum step lies 0.26 ± 0.05 V from that of the stack with no layer, for an unknown cause. So the zero of these shifts is unsure by about that much, and those from the blank were mostly more negative than the measured ones.", "threshold_shift_of_all_cells_V": {"mean": -0.358, "standard_error": 0.07, "cells": 127, "mean_from_the_stack_with_no_layer": -0.099}, "r2SCAN": {"vacuum_step_hafnia_less_silica_eV": -1.519, "slab_gap_eV": 3.446, "highest_filled_state_shares": {"Si": 0.01, "O": 0.96, "Hf": 0.01, "Gd": 0.03, "Ho": 0.0}, "lowest_empty_state_shares": {"Si": 0.0, "O": 0.18, "Hf": 0.82, "Gd": 0.0, "Ho": 0.0}, "threshold_shift_V": 0.359, "largest_force_left_eV_per_angstrom": 0.097, "dopants": {"Gd": {"effective_coordination_number": 4.92, "oxygen_bond_angstrom": 2.266, "share_of_its_oxygens_on_Si": 0.45, "share_of_its_oxygens_on_Hf": 0.55}, "Ho": {"effective_coordination_number": 5.6, "oxygen_bond_angstrom": 2.309, "share_of_its_oxygens_on_Si": 0.35, "share_of_its_oxygens_on_Hf": 0.65}}, "Si_O_Si_bridges": 42, "oxygens_on_one_Si": 12, "O_O_bonds": 0}, "structure_from_the_learned_potentials": {"cell_angstrom": [10.5, 10.5, 30.0], "elements": "Si Si O O Si O Si O Si Si O O O O O O Si O O Si O O Si O O O O O Si O O O O Si O O Si Si O O Si O Si Si O O Si Si O O O O O O Si O O O O O O O Si O O Si O Si Si O O Si O O O O O O Hf O Hf O O O Hf O O O O O O O Hf O O Hf O O O Hf O Hf Hf Hf Hf O Hf O Hf Hf O Hf O O O O O Hf O O Hf Hf O O Hf Hf O O O O O O O O O Hf Hf O O O Hf O Hf Hf O O O Gd O O Ho O O O O Gd Ho Gd O O O Ho Ho Gd", "tags": "01010000111000011101111001001111111001100001110001010110001110011110111022211112211121111122122211112122122121122121211221212111121112221121111211111111111111111111", "positions_angstrom": [[4.026, 0.804, 6.385], [8.926, 4.401, 10.573], [7.85, 9.579, 5.539], [8.219, 5.791, 10.122], [6.425, 9.243, 6.297], [7.815, 1.216, 8.753], [9.622, 6.257, 6.214], [5.628, 2.714, 9.032], [4.795, 7.664, 11.024], [2.725, 2.623, 10.965], [1.522, 5.602, 11.949], [0.784, 2.546, 5.694], [5.471, 4.987, 5.745], [0.204, 5.222, 5.514], [9.85, 6.064, 7.833], [6.175, 7.45, 10.15], [6.904, 2.075, 9.806], [1.773, 9.988, 9.85], [6.724, 6.075, 7.806], [6.765, 6.13, 9.446], [10.26, 4.231, 9.704], [3.563, 3.877, 10.432], [0.755, 4.334, 12.545], [9.876, 7.841, 5.867], [8.093, 5.905, 5.705], [4.922, 7.42, 12.639], [2.8, 4.302, 5.633], [1.184, 4.244, 7.707], [7.923, 7.07, 13.985], [9.688, 1.505, 14.33], [1.343, 6.381, 9.469], [2.225, 1.936, 9.597], [6.314, 1.21, 10.963], [4.723, 4.012, 9.316], [5.774, 5.001, 9.98], [3.598, 0.368, 7.918], [8.024, 10.09, 8.662], [2.129, 6.619, 10.859], [9.2, 7.32, 15.022], [4.524, 2.376, 6.229], [1.084, 0.961, 5.997], [5.212, 10.276, 5.913], [9.383, 9.387, 6.109], [8.767, 9.287, 11.716], [9.648, 4.288, 12.051], [3.671, 1.689, 11.913], [1.238, 4.073, 6.095], [2.177, 0.593, 8.707], [4.113, 4.438, 7.886], [7.195, 2.034, 13.93], [6.049, 7.687, 5.898], [4.502, 9.229, 10.88], [2.629, 0.649, 5.517], [8.168, 9.455, 10.194], [8.242, 0.827, 14.041], [6.734, 9.429, 7.899], [9.28, 9.691, 7.714], [1.032, 0.646, 7.585], [7.907, 3.195, 10.43], [1.473, 3.026, 11.915], [1.927, 8.03, 11.586], [10.432, 10.447, 5.416], [4.257, 4.004, 6.329], [8.195, 0.058, 12.574], [7.677, 10.258, 15.145], [1.438, 9.533, 11.375], [10.342, 9.419, 11.604], [0.467, 5.274, 8.727], [3.132, 0.9, 13.246], [8.125, 8.068, 12.608], [1.983, 10.424, 12.626], [6.55, 6.152, 6.212], [5.454, 9.828, 23.772], [7.92, 8.408, 22.43], [2.904, 9.951, 23.885], [2.598, 8.6, 18.346], [6.4, 0.997, 17.868], [0.19, 8.252, 21.858], [5.944, 6.9, 16.81], [10.427, 9.979, 23.928], [9.756, 1.405, 23.576], [4.726, 5.438, 15.916], [0.115, 4.986, 21.739], [7.463, 8.153, 17.389], [9.523, 4.742, 23.443], [7.809, 5.566, 13.493], [5.441, 2.591, 15.95], [2.382, 3.473, 16.506], [6.372, 3.125, 19.597], [3.765, 1.974, 19.062], [3.016, 6.609, 23.813], [7.944, 4.556, 22.259], [5.754, 5.045, 19.607], [0.519, 3.068, 23.722], [8.389, 6.434, 23.903], [6.676, 10.013, 22.202], [3.354, 0.039, 16.775], [9.038, 4.124, 16.161], [5.321, 5.101, 21.732], [4.129, 6.638, 14.328], [5.484, 1.352, 21.967], [5.645, 1.246, 19.651], [4.159, 8.291, 23.324], [1.849, 3.064, 22.196], [10.026, 1.084, 19.039], [2.672, 8.318, 21.91], [1.56, 10.014, 22.279], [2.017, 6.859, 20.14], [4.211, 1.105, 23.576], [0.631, 8.059, 19.203], [5.204, 7.193, 18.833], [9.581, 8.084, 23.48], [0.329, 6.494, 23.784], [5.269, 8.271, 21.568], [2.749, 4.856, 21.969], [1.298, 3.332, 20.203], [5.736, 1.795, 24.584], [3.841, 8.032, 19.955], [0.538, 7.686, 17.191], [8.606, 3.014, 24.284], [6.885, 6.383, 22.386], [3.918, 3.627, 15.248], [7.995, 0.924, 22.855], [9.161, 2.969, 19.245], [4.278, 4.992, 23.478], [10.184, 4.659, 19.72], [7.016, 10.252, 20.257], [3.875, 4.807, 19.047], [9.58, 9.484, 18.887], [3.435, 3.069, 23.647], [1.353, 10.024, 20.072], [9.688, 6.677, 19.522], [0.869, 9.959, 15.827], [5.507, 6.821, 23.76], [2.689, 1.2, 22.055], [1.642, 6.518, 22.215], [2.767, 0.256, 18.666], [6.703, 5.177, 17.797], [5.967, 4.347, 24.264], [7.146, 6.378, 20.41], [2.321, 8.618, 16.288], [4.299, 10.01, 19.773], [2.466, 3.604, 18.53], [6.796, 2.862, 23.345], [6.541, 7.317, 14.858], [4.42, 0.118, 13.869], [0.486, 4.35, 14.137], [8.613, 3.722, 14.056], [1.244, 1.579, 18.15], [3.705, 4.812, 13.686], [0.839, 1.647, 15.788], [3.683, 6.611, 10.457], [0.797, 4.847, 18.11], [4.384, 8.105, 16.056], [9.33, 1.092, 17.249], [7.504, 3.064, 17.447], [0.187, 5.725, 15.963], [5.794, 10.212, 12.186], [2.653, 1.929, 14.4], [0.143, 1.211, 21.852], [2.216, 7.049, 15.008], [5.455, 0.405, 15.946], [9.236, 9.215, 16.44], [7.762, 8.215, 19.474]]}, "structure_after_r2SCAN": {"cell_angstrom": [10.5, 10.5, 30.0], "elements": "Si Si O O Si O Si O Si Si O O O O O O Si O O Si O O Si O O O O O Si O O O O Si O O Si Si O O Si O Si Si O O Si Si O O O O O O Si O O O O O O O Si O O Si O Si Si O O Si O O O O O O Hf O Hf O O O Hf O O O O O O O Hf O O Hf O O O Hf O Hf Hf Hf Hf O Hf O Hf Hf O Hf O O O O O Hf O O Hf Hf O O Hf Hf O O O O O O O O O Hf Hf O O O Hf O Hf Hf O O O Gd O O Ho O O O O Gd Ho Gd O O O Ho Ho Gd", "tags": "01010000111000011101111001001111111001100001110001010110001110011110111022211112211121111122122211112122122121122121211221212111121112221121111211111111111111111111", "positions_angstrom": [[4.026, 0.804, 6.385], [8.895, 4.401, 10.546], [7.85, 9.579, 5.539], [8.2, 5.801, 10.12], [6.425, 9.243, 6.297], [7.815, 1.216, 8.753], [9.622, 6.257, 6.214], [5.628, 2.714, 9.032], [4.751, 7.737, 10.884], [2.682, 2.676, 10.9], [1.461, 5.647, 11.925], [0.784, 2.546, 5.694], [5.471, 4.987, 5.745], [0.204, 5.222, 5.514], [9.85, 6.064, 7.833], [6.157, 7.488, 10.076], [6.885, 2.045, 9.819], [1.783, 10.0, 9.854], [6.724, 6.075, 7.806], [6.754, 6.14, 9.433], [10.234, 4.229, 9.686], [3.516, 3.934, 10.38], [0.718, 4.362, 12.508], [9.876, 7.841, 5.867], [8.093, 5.905, 5.705], [4.937, 7.617, 12.516], [2.8, 4.302, 5.633], [1.184, 4.244, 7.707], [7.9, 7.234, 13.895], [9.677, 1.689, 14.236], [1.314, 6.405, 9.467], [2.181, 1.963, 9.554], [6.314, 1.162, 10.978], [4.725, 4.019, 9.311], [5.76, 5.02, 9.987], [3.598, 0.368, 7.918], [8.024, 10.09, 8.662], [2.113, 6.643, 10.847], [9.197, 7.487, 14.897], [4.524, 2.376, 6.229], [1.084, 0.961, 5.997], [5.212, 10.276, 5.913], [9.383, 9.387, 6.109], [8.815, 9.422, 11.682], [9.618, 4.312, 12.024], [3.661, 1.766, 11.816], [1.238, 4.073, 6.095], [2.177, 0.593, 8.707], [4.113, 4.438, 7.886], [7.126, 2.075, 14.014], [6.049, 7.687, 5.898], [4.468, 9.299, 10.71], [2.629, 0.649, 5.517], [8.191, 9.484, 10.181], [8.268, 0.94, 13.964], [6.734, 9.429, 7.899], [9.28, 9.691, 7.714], [1.032, 0.646, 7.585], [7.878, 3.19, 10.436], [1.436, 3.067, 11.864], [1.974, 8.055, 11.599], [10.432, 10.447, 5.416], [4.257, 4.004, 6.329], [8.322, 0.259, 12.471], [7.724, 10.311, 15.007], [1.482, 9.56, 11.381], [10.388, 9.424, 11.61], [0.467, 5.274, 8.727], [3.185, 0.995, 13.163], [8.023, 8.292, 12.573], [2.026, 10.474, 12.617], [6.55, 6.152, 6.212], [5.383, 10.119, 23.562], [7.848, 8.7, 22.22], [2.833, 10.243, 23.676], [2.554, 8.874, 18.167], [6.35, 1.256, 17.701], [0.121, 8.537, 21.659], [5.898, 7.134, 16.675], [10.356, 10.27, 23.719], [9.684, 1.696, 23.366], [4.67, 5.654, 15.781], [0.062, 5.253, 21.539], [7.461, 8.337, 17.209], [9.451, 5.033, 23.233], [7.804, 5.751, 13.345], [5.403, 2.887, 15.821], [2.336, 3.738, 16.316], [6.297, 3.387, 19.45], [3.71, 2.238, 18.856], [2.944, 6.9, 23.603], [7.872, 4.848, 22.049], [5.687, 5.302, 19.43], [0.448, 3.359, 23.512], [8.317, 6.726, 23.694], [6.604, 10.304, 21.993], [3.428, 0.253, 16.592], [8.998, 4.421, 16.05], [5.248, 5.393, 21.528], [4.106, 6.849, 14.2], [5.412, 1.644, 21.757], [5.565, 1.515, 19.463], [4.087, 8.582, 23.114], [1.777, 3.355, 21.987], [10.029, 1.327, 18.836], [2.6, 8.609, 21.7], [1.489, 10.306, 22.069], [1.98, 7.14, 19.951], [4.139, 1.396, 23.367], [0.599, 8.308, 18.997], [5.151, 7.461, 18.678], [9.51, 8.375, 23.271], [0.257, 6.786, 23.575], [5.202, 8.55, 21.373], [2.678, 5.147, 21.759], [1.26, 3.608, 20.0], [5.665, 2.086, 24.374], [3.787, 8.325, 19.767], [0.54, 7.895, 17.004], [8.535, 3.306, 24.075], [6.813, 6.674, 22.176], [3.888, 3.881, 15.093], [7.923, 1.216, 22.645], [9.146, 3.201, 19.094], [4.207, 5.283, 23.268], [10.153, 4.904, 19.528], [6.946, 10.545, 20.066], [3.825, 5.057, 18.834], [9.575, 9.723, 18.665], [3.364, 3.36, 23.437], [1.297, 10.323, 19.858], [9.68, 6.923, 19.333], [0.887, 10.208, 15.72], [5.436, 7.112, 23.55], [2.617, 1.491, 21.845], [1.571, 6.81, 22.005], [2.742, 0.519, 18.425], [6.642, 5.427, 17.647], [5.896, 4.639, 24.054], [7.105, 6.615, 20.217], [2.322, 8.84, 16.111], [4.236, 10.292, 19.595], [2.424, 3.852, 18.33], [6.725, 3.153, 23.135], [6.502, 7.462, 14.736], [4.475, 0.198, 13.755], [0.478, 4.383, 14.108], [8.508, 3.867, 13.996], [1.23, 1.845, 17.928], [3.714, 5.044, 13.522], [0.849, 1.893, 15.603], [3.662, 6.63, 10.413], [0.761, 5.093, 17.924], [4.345, 8.28, 15.907], [9.305, 1.342, 17.078], [7.464, 3.306, 17.332], [0.174, 5.911, 15.819], [5.869, 10.027, 12.151], [2.719, 2.06, 14.299], [0.079, 1.502, 21.653], [2.197, 7.275, 14.838], [5.529, 0.745, 15.734], [9.266, 9.378, 16.293], [7.722, 8.487, 19.306]]}, "notes_on_the_results": {"known_limit": "Where our DFT code holds a lanthanide's 4f shell in the core, it uses pslibrary's PAW files with an added f projector. That projector was set by agreement with VASP, so a repeat in VASP isn't wholly independent. "}, "run_times": ["melt and quench of 2 cells with the learned potential PET-MAD, 64 runs (164 atoms): 2,110 to 5,670 s each on 4 vCPUs (AMD EPYC, Intel Xeon).", "r²SCAN relaxation in VASP, 128 runs (164 atoms): 1,532 to 10,243 s each on 16 vCPUs (AMD EPYC, Intel Xeon).", "HSE06 single point in VASP, 4 runs (164 atoms): 1,679 to 2,540 s each on 16 vCPUs (AMD EPYC, Intel Xeon)."]}